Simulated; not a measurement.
{"formula": "Rb2SbBrCl6", "space_group": "P-1", "property": "electric field gradients and quadrupole couplings", "method": {"name": "r²SCAN+rVV10", "program": "dft", "known_error": "In our tests on 74 crystals, 83 quadrupole couplings of various elements lay typically 10% from the measured ones, and within 25% four times in five, though small ones can be far off."}, "notes": ["The gradients are for atoms at rest. Vzz is the tensor's principal value of largest size. A coupling is the size of eQVzz/h, for the isotope's tabulated quadrupole moment Q (Stone, IAEA, INDC(NDS)-0833, 2021). A site's number counts its element's sites in the structure's order.", "Spin–orbit coupling is left out, which can move the gradients at and beside Sb. In our tests it moved some heavy elements' by next to nothing, and Bi's in Bi₂Se₃ by over half."], "caution": "The crystal's structure or ground state is in some doubt; see the notes after the results.", "structure": {"cell": {"a": 6.901, "b": 6.998, "c": 7.091, "alpha": 98.59, "beta": 86.23, "gamma": 92.48}, "sites": [["Rb", "1a", 0, 0, 0], ["Rb", "1f", 0.5, 0, 0.5], ["Sb", "1e", 0.5, 0.5, 0], ["Br", "1b", 0, 0, 0.5], ["Cl", "2i", 0.2543, 0.6761, 0.1994], ["Cl", "2i", 0.2687, 0.3898, 0.7663], ["Cl", "2i", 0.4149, 0.2168, 0.1515]], "relaxed_in": "r²SCAN+rVV10", "starting_structure": "a calculated one from the Alexandria database"}, "values": {"sites": {"Rb1": {"Vzz_1e21_V_per_m2": -4.01, "asymmetry": 0.78, "isotope": "87Rb", "quadrupole_coupling_size_MHz": 12.9, "highest_NQR_line_MHz": 7.09}, "Rb2": {"Vzz_1e21_V_per_m2": -3.49, "asymmetry": 0.57, "isotope": "87Rb", "quadrupole_coupling_size_MHz": 11.3, "highest_NQR_line_MHz": 5.94}, "Sb": {"Vzz_1e21_V_per_m2": 6.25, "asymmetry": 0.14, "isotope": "121Sb", "quadrupole_coupling_size_MHz": 82.0, "highest_NQR_line_MHz": 24.5}, "Br": {"Vzz_1e21_V_per_m2": 7.07, "asymmetry": 0.5, "isotope": "79Br", "quadrupole_coupling_size_MHz": 52.8, "highest_NQR_line_MHz": 27.5}, "Cl1": {"Vzz_1e21_V_per_m2": 25.0, "asymmetry": 0.02, "Vzz_axis": "towards a neighbouring Sb", "isotope": "35Cl", "quadrupole_coupling_size_MHz": 49.4, "highest_NQR_line_MHz": 24.7}, "Cl2": {"Vzz_1e21_V_per_m2": 24.1, "asymmetry": 0.04, "Vzz_axis": "towards a neighbouring Sb", "isotope": "35Cl", "quadrupole_coupling_size_MHz": 47.7, "highest_NQR_line_MHz": 23.9}, "Cl3": {"Vzz_1e21_V_per_m2": 21.3, "asymmetry": 0.11, "Vzz_axis": "towards a neighbouring Sb", "isotope": "35Cl", "quadrupole_coupling_size_MHz": 42.1, "highest_NQR_line_MHz": 21.1}}}, "ground_state": {"method": "r²SCAN+rVV10", "program": "dft", "energy_above_hull_meV_per_atom": 62, "magnetic_order": "none"}, "notes_on_the_results": {"notes": ["By Löwdin's projections, Cl1's p orbital along the axis of Vzz holds 1.50 electrons, and the two across it 1.95 each on average; Cl2's p orbital along the axis of Vzz holds 1.51 electrons, and the two across it 1.95 each on average; Cl3's p orbital along the axis of Vzz holds 1.57 electrons, and the two across it 1.95 each on average. These counts move charge from anions to cations, so they compare only between sites with like neighbours, and to about 0.03 electron. In our tests such counts followed large changes of a gradient, but not always those of about 10%.", "The remaining notes are on the crystal's structure and ground state.", "The crystal's relaxation moved far from the starting structure.", "At its size, the gap in r²SCAN+rVV10 is typically 20 to 40% too narrow, by our tests, and can be under half the real one."]}, "run_times": {"this_property": ["r²SCAN+rVV10 single point with electric field gradients (10 atoms, 128 k-points): 9 s on 16 vCPUs (Intel Xeon).", "r²SCAN+rVV10 single point (10 atoms, 128 k-points): 16 s on 16 vCPUs (Intel Xeon).", "Together these used 6.7 vCPU-minutes."]}}